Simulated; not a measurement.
{"formula": "NiAs2O6", "space_group": "P-31m", "property": "phonon spectrum", "method": {"name": "harmonic phonons by finite displacements in r²SCAN+U", "program": "The DFT code for the forces and phonopy 4.13 for the interpolation, with our own scripts for the force constants and sums", "known_error": "In our tests of r²SCAN on magnetic insulators, mostly with a U, the highest optical frequency at Γ, without any longitudinal shift, was typically 1% from the measured one and at worst 35% (17 crystals), and the entropy, which lacks the spins' part, up to 22% too low (4)."}, "notes": ["The force constants are from frozen waves at 4 distinct wavevectors, on a superlattice that is at least 8 Å across.", "The LO–TO splitting is from Born charges and ε∞ found by perturbation theory with PBEsol+U, on the crystal as relaxed in PBEsol+U, with a U of 6.2 eV on Ni, so the longitudinal modes and the highest frequency are less sure than the rest.", "The optical frequencies at Γ are without the shift of the longitudinal modes.", "On a superlattice under 10 Å across the displacements may be off by 5% or more, since it has few of the long waves on which they rest.", "The sums over the modes are given whether or not the crystal survives to each temperature, and leave out anharmonicity, thermal expansion and the spins' part.", "An instability between the calculated wavevectors could be missed, as could a weak one to a uniform strain.", "The Debye temperature is that of a Debye spectrum with the same mean frequency, and can lie far from the usual one, which rests on the sound waves.", "The dispersion's lines are in the reciprocal axes of the conventional cell, and run from Γ up to the wave that doubles the primitive cell. A point with * is interpolated, which is least sure for the lowest branches, and can make a real mode imaginary. At ζ = 0 the longitudinal modes have their shift for that direction. On a superlattice under 10 Å across, a low mode with * can be off by half or more, as one was in our test of HfVGe.", "The remaining notes are on the crystal's structure and ground state.", "In our tests on oxides of divalent Mn or Ni, the gap in r²SCAN with a U was mostly too narrow, by up to 1.8 eV.", "r²SCAN+U can choose the wrong magnetic order, or give one to a crystal that really has none."], "values": {"has_imaginary_modes": false, "highest_frequency_cm-1": 788, "optical_frequencies_at_gamma_cm-1": [190, 198, 213, 213, 335, 335, 357, 382, 382, 422, 422, 461, 557, 557, 558, 558, 625, 625, 630, 635, 714, 740, 751, 751], "highest_longitudinal_frequency_at_gamma_cm-1": 764, "frequencies_at_zone_boundary_cm-1": {"A": [98, 98, 173, 180, 180, 202, 231, 295, 295, 381, 400, 400, 421, 421, 434, 547, 547, 576, 576, 601, 601, 653, 699, 729, 759, 759, 784], "M": [128, 153, 155, 176, 181, 197, 286, 303, 305, 323, 364, 393, 413, 434, 474, 518, 565, 590, 615, 629, 646, 659, 700, 742, 742, 753, 753], "L": [138, 146, 174, 185, 192, 223, 272, 290, 308, 344, 354, 374, 375, 449, 500, 537, 544, 602, 619, 621, 653, 662, 676, 692, 734, 748, 773]}, "dispersion_cm-1": {"(ζ, 0, 0)": {"ζ = 0": [0, 0, 0, 190, 198, 213, 217, 335, 335, 357, 382, 422, 422, 435, 461, 557, 558, 558, 624, 625, 630, 635, 714, 740, 747, 751, 751], "ζ = 1/4*": [73, 90, 160, 181, 192, 204, 209, 316, 334, 340, 393, 395, 427, 432, 463, 537, 561, 585, 603, 623, 641, 652, 713, 736, 742, 752, 756], "ζ = 1/2": [128, 153, 155, 176, 181, 197, 286, 303, 305, 323, 364, 393, 413, 434, 474, 518, 565, 590, 615, 629, 646, 659, 700, 742, 742, 753, 753]}, "(ζ, ζ, 0)": {"ζ = 0": [0, 0, 0, 190, 198, 213, 217, 335, 335, 357, 382, 422, 422, 435, 461, 557, 558, 558, 624, 625, 630, 635, 714, 740, 747, 751, 751], "ζ = 1/3*": [162, 162, 171, 171, 182, 183, 279, 279, 307, 357, 357, 403, 407, 407, 484, 506, 590, 591, 591, 629, 629, 703, 708, 708, 742, 742, 769], "ζ = 1/2": [128, 153, 155, 176, 181, 197, 286, 303, 305, 323, 364, 393, 413, 434, 474, 518, 565, 590, 615, 629, 646, 659, 700, 742, 742, 753, 753]}, "(0, 0, ζ)": {"ζ = 0": [0, 0, 0, 190, 213, 213, 246, 335, 335, 358, 382, 382, 422, 422, 461, 557, 557, 558, 558, 625, 625, 630, 714, 740, 751, 751, 764], "ζ = 1/4*": [63, 63, 112, 196, 199, 199, 244, 313, 313, 367, 393, 393, 422, 422, 450, 548, 548, 571, 571, 612, 612, 640, 708, 733, 755, 755, 775], "ζ = 1/2": [98, 98, 173, 180, 180, 202, 231, 295, 295, 381, 400, 400, 421, 421, 434, 547, 547, 576, 576, 601, 601, 653, 699, 729, 759, 759, 784]}}, "density_of_states": {"bin_width_cm-1": 40, "percent_of_modes": [0, 1, 2, 5, 11, 5, 2, 6, 6, 7, 7, 2, 3, 4, 7, 8, 6, 5, 10, 3]}, "mean_frequency_cm-1": 450, "mean_frequency_by_element_cm-1": {"Ni": 195, "As": 325, "O": 534}, "debye_temperature_of_the_mean_frequency_K": 863, "widest_gap_cm-1": 0, "zero_point_energy_meV_per_atom": 83.7, "vibrational_free_energy_meV_per_atom": {"50 K": 84, "100 K": 83, "200 K": 77, "298 K": 66, "600 K": -1, "1000 K": -143}, "vibrational_entropy_J_per_K_mol_atoms": {"50 K": 0.4, "100 K": 2.5, "200 K": 8.2, "298 K": 14.0, "600 K": 28.0, "1000 K": 39.8}, "isochoric_heat_capacity_J_per_K_mol_atoms": {"50 K": 1.3, "100 K": 5.0, "200 K": 12.1, "298 K": 16.8, "600 K": 22.3, "1000 K": 23.9}, "isochoric_specific_heat_at_298_K_J_per_g_K": 0.497, "mean_on_site_force_constant_N_per_m": {"Ni": 145, "As": 612, "O": 298}, "rms_displacement_along_one_axis_at_298_K_Å": {"Ni": 0.066, "As": 0.053, "O": 0.065}, "rms_displacement_along_one_axis_at_0_K_Å": {"Ni": 0.04, "As": 0.031, "O": 0.049}, "rms_displacement_by_axis_at_298_K_Å": {"Ni": {"c": 0.068, "perpendicular to c": 0.066}, "As": {"c": 0.06, "perpendicular to c": 0.049}, "O": {"c": 0.068, "perpendicular to c": 0.063}}}, "structure": {"cell": {"a": 4.774, "c": 4.449}, "sites": [["Ni", "1a", 0, 0, 0], ["As", "2d", "1/3", "2/3", 0.5], ["O", "6k", 0.3621, 0, 0.2737]], "relaxed_in": "r²SCAN+U (U = 2.4 eV on Ni)", "starting_structure": "a calculated one from the Materials Project"}, "ground_state": {"method": "r²SCAN+U", "program": "dft", "energy_above_hull_meV_per_atom": 0, "magnetic_order": "antiferromagnetic"}, "notes_on_the_results": {"notes": ["The zone's boundary is listed only where a wave doubles the cell. The softest mode there has 65% of its kinetic energy on As and 35% on O, and moves the atoms mostly perpendicular to c. As moves furthest.", "The spectrum has no gap wider than 6 cm⁻¹.", "The forces are those of its calculated antiferromagnetic order at 0 K."]}, "run_times": {"this_property": ["r²SCAN+U single point (18 atoms, 96 k-points, spin-polarised): 23 s on 4 vCPUs (AMD EPYC).", "r²SCAN+U single point, 28 runs (spin-polarised): from 14 s (18 atoms, 96 k-points) to 45 s (36 atoms, 48 k-points) on 16 vCPUs (AMD EPYC), summing to 11 min.", "PBEsol+U single point, 2 runs (18 atoms, spin-polarised): 10 s (75 k-points) and 24 s (320 k-points) on 4 vCPUs (AMD EPYC).", "PBEsol+U relaxation (18 atoms, 75 k-points, spin-polarised, 7 steps): 20 s on 4 vCPUs (AMD EPYC).", "PBEsol+U single point with band energies (18 atoms, 320 k-points, bands at 69 k-points, spin-polarised): 13 s on 16 vCPUs (AMD EPYC).", "PBEsol+U single point with band energies (18 atoms, 320 k-points, bands at 9 k-points, spin-polarised): 26 s on 4 vCPUs (AMD EPYC).", "PBEsol+U DFPT permittivity and Born charges with their ground state (18 atoms, 108 k-points, 144-point k-mesh for the field's response in a reduced basis, spin-polarised): 3.2 min on 16 vCPUs (AMD EPYC).", "phonopy, phonon spectrum and thermal properties from given force constants (9 atoms): 3 s on 4 vCPUs (AMD EPYC).", "phonopy, phonon density of states from given force constants (9 atoms): 4 s on 4 vCPUs (AMD EPYC).", "phonopy, phonon dispersion from given force constants (9 atoms): 2 s on 4 vCPUs (AMD EPYC).", "Together these used 4.1 vCPU-hours."]}}